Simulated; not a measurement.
{"formula": "GdNiAl", "space_group": "P-62m", "property": "optical response and colour of a metal", "method": {"name": "r²SCAN", "program": "dft", "known_error": "In our tests on 21 metals, its reflectance near 633 nm missed the measured one by 4 percentage points in the median, but by 19 to 28 in copper, TiN and AuAl₂, and in an earlier test by 38 in VN."}, "notes": ["The spectrum is that of independent particles, without local fields or spin–orbit coupling. The free electrons' damping isn't calculated, but taken as 0.1 eV. The transitions between bands are smeared by 0.1 eV, and their lifetimes, which would smooth peaks and dips, are left out.", "A reflectance is a flat surface's at normal incidence, and the colour is that of its mirror reflection in daylight. They and ε are means over polarisations. The film is free-standing and has that mean ε, and the sunlight is AM1.5G. The sphere is far smaller than the wavelength, and a value for a range is a mean over photon energy.", "These are the figures of the magnetic order that is given, and can change much with that order. The plasma energy and colour can be far off if the moments are false. r²SCAN misplaces the f levels of Gd, so the transitions from or to them are unreliable.", "The lowest plasmon is taken as the first energy at which ε₁ rises through zero with an ε₂ under 2, or under 5 if that zero is sharp. The strongest peak of energy loss can lie far higher. Over 8 eV ε₁ often grazes zero, so the plasmon can be many eV wide, and another zero could have counted. Its energy hasn't been tested against measurement.", "The remaining notes are on the crystal's structure and ground state.", "A real form can lie above another if it is made at high pressure or temperature. DFT can also misrank two forms, as r²SCAN puts rutile above anatase, and hcp Co above bcc.", "r²SCAN can choose the wrong magnetic order in a metal."], "caution": "The crystal's structure or ground state is in some doubt; see the notes after the results.", "structure": {"cell": {"a": 6.891, "c": 4.003}, "sites": [["Gd", "3f", 0.4174, 0, 0], ["Ni", "1a", 0, 0, 0], ["Ni", "2d", "1/3", "2/3", 0.5], ["Al", "3g", 0.7692, 0, 0.5]], "relaxed_in": "r²SCAN", "starting_structure": "a calculated one from the Materials Project"}, "values": {"unscreened_plasma_energy_of_free_electrons_eV": 3.3, "least_unscreened_plasma_energy_over_polarisations_eV": 2.59, "polarisation_of_plasmon_and_onset": "along c", "lowest_plasmon_eV": 14.39, "interband_onset_eV": null, "reflectance_percent": {"450 nm": 52, "550 nm": 54, "633 nm": 56, "650 nm": 55}, "permittivity_at_633_nm": {"ε1": -0.49, "ε2": 22}, "interband_ε2": {"0.5 eV": 73, "0.75 eV": 59, "1 eV": 31, "1.25 eV": 22, "1.5 eV": 22, "2 eV": 21, "3 eV": 13, "5 eV": 7.1}, "plasmonic_quality_−ε1/ε2_at_633_nm": 0.02, "colour_CIELAB": {"L*": 79, "a*": -1, "b*": 2, "C*": 2}, "sunlight_absorbed_by_an_opaque_piece_percent": 41, "daylight_through_a_10_nm_film_percent": 23, "width_of_hyperbolic_range_eV": 0.0, "absorption_of_a_small_sphere_in_water_um2_per_um3": {"400 to 700 nm": 16, "700 to 1350 nm": 5.8}, "mean_interband_ε2_from_800_to_2500_nm": 38}, "ground_state": {"method": "r²SCAN", "program": "dft", "energy_above_hull_meV_per_atom": 6, "magnetic_order": "ferromagnetic", "kind_of_order_is_decided_in_this_method": false}, "notes_on_the_results": {"notes": ["The free electrons' plasma energy is 3.30 eV (2.6 across c and 4.4 along c). The plasmon is given for light polarised along c, where the crystal conducts best. That polarisation's ε₁ first rises through zero at 1.23 eV, but with an ε₂ of 16 that is too damped to count as a plasmon. The lowest zero that is sharp, or has little loss, is the plasmon at 14.39 eV.", "For light polarised along c, the ε₂ of the transitions between bands is already over 1 at 0.3 eV, the lowest energy that is looked at, so no onset is given. A clear window, in which it stays under 1 just above the plasmon, is looked for only where the plasmon lies under 5 eV.", "At 633 nm, by axis, ε is 0.35 + 21i across c and −2.2 + 24i along c. Depending on the polarisation, it reflects 54% across c and 58% along c, a contrast of 4 points.", "The absorption of a small sphere of it in water has no strong, clear peak between 0.5 and 5 eV, but rises to 76 μm² per μm³ by 5 eV. The sphere's plasmon needs ε₁ near −3.5 and a small ε₂.", "From 1.24 eV to 1.81 eV, ε₁ is negative for one polarisation and positive for another, and that is the widest of several such stretches. But to count as hyperbolic it has to be larger in size than ε₂ in both, and no such range is 0.05 eV wide. Within that stretch it comes nearest at 1.32 eV, where ε is −6.8 + 24i across c and 4.3 + 14i along c.", "The remaining notes are on the crystal's structure and ground state.", "The crystal lies 6 meV per atom above another structure of this formula, one built by analogy with a form of LaNiAl, in space group Pnma.", "The magnetic order is undecided, since the lowest states are too close to rank with confidence."]}, "run_times": {"this_property": ["r²SCAN single point with independent-particle optics (9 atoms, 768 k-points, 100 empty bands, spin-polarised): 76 min on 4 vCPUs (AMD EPYC)."]}}